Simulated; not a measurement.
{"formula": "MgSi0.125Ge0.875N2", "space_group": "Pna2_1", "property": "random alloy", "of": {"alloy": "MgSi1-xGexN2", "x": 0.875}, "method": {"name": "r²SCAN on a special quasirandom cell of 128 atoms, at 0 K and without the entropy of mixing; the gap is HSE06's without spin–orbit coupling, self-consistent on one k-point, plus what a dense mesh adds in the end members, and with degenerate band edges averaged", "program": "The DFT code, and icet 4.0 for the arrangement", "known_error": "In our tests on crystals other than halides to which it gave 4 to 6 eV, HSE06 missed 14 measured band gaps by 0.4 eV on average, nearly always too narrow, and 28 edges of absorption by as much, either way."}, "notes": ["In our tests two codes' mixing energies differed by up to 1.3 meV per atom, which here would be 0.05 eV in the interaction parameter.", "The cell holds only 4 Si atoms, so it is a rough stand-in for a random alloy, above all for the bowing.", "The distances are means over each shared site's 4 nearest atoms.", "The formation energy is relative to hcp Mg, diamond Ge, diamond Si and N₂ molecules."], "structure": {"cell": {"a": 5.469, "b": 6.586, "c": 5.148}, "sites": [["Mg", "4a", 0.0849, 0.1233, 0], [{"Si": 0.125, "Ge": 0.875}, "4a", 0.0731, 0.6258, 0.0083], ["N", "4a", 0.0584, 0.6052, 0.3662], ["N", "4a", 0.1017, 0.1454, 0.408]], "relaxed_in": "r²SCAN", "starting_structure": "one between the relaxed MgSiN2 and MgGeN2, both begun in the structure of MgSiN2, which is a calculated one from the Materials Project"}, "values": {"band_gap_eV": 4.34, "band_gap_with_spin_orbit_eV": 4.34, "gap_type": "direct", "valence_top_at": "Γ", "conduction_bottom_at": "Γ", "bowing_at_this_x_eV": 0.26, "end_members_gaps_in_this_structure_eV": {"MgSiN2": 5.53, "MgGeN2": 4.14}, "mixing_energy_meV_per_atom": 2.7, "interaction_parameter_eV_per_shared_site": 0.1, "formation_energy_eV_per_atom": -0.811, "density_g_per_cm3": 4.28, "volume_Å3_per_atom": 11.59, "volume_above_vegards_law_percent": 0.0, "mean_nearest_neighbour_distances_Å": {"Si–N": 1.76, "Ge–N": 1.86}}, "ground_state": {"method": "r²SCAN", "program": "dft", "energy_above_hull_meV_per_atom": 3}, "notes_on_the_results": {"notes": ["The bowing is of the gap at Γ, which is 5.98 eV in MgSiN2 and 4.14 in MgGeN2.", "The structure is the supercell's average, in MgSiN2's symmetry, and the atoms lie up to 0.10 Å from its sites. A learned potential took the relaxation's first steps, and DFT finished it."]}, "run_times": {"this_property": ["r²SCAN single point, 2 runs (16 atoms): 9 s (72 k-points, spin-polarised) and 10 s (240 k-points) on 4 vCPUs (AMD EPYC).", "r²SCAN relaxation (16 atoms, 72 k-points, 5 steps): 9 s on 4 vCPUs (AMD EPYC).", "r²SCAN single point with band energies (16 atoms, 72 k-points, bands at 93 k-points): 6 s on 16 vCPUs (AMD EPYC).", "r²SCAN single point with band energies (16 atoms, 72 k-points, bands at 15 k-points): 9 s on 4 vCPUs (AMD EPYC).", "The learned potential PET-MAD, first guess at the structure, which DFT may not use (16 atoms): 10 s on 4 vCPUs (Intel Xeon).", "r²SCAN single point, 4 runs (16 atoms): from 16 s (64 k-points) to 29 s (48 k-points, spin-polarised) on 4 vCPUs, summing to 91 s.", "r²SCAN relaxation (16 atoms, 48 k-points, 5 steps): 17 s on 4 vCPUs (Intel Xeon).", "r²SCAN relaxation (128 atoms, 2×2×2 k-mesh, 4 steps): 1.7 min on 16 vCPUs (Intel Xeon).", "r²SCAN single point with band energies, 4 runs (16 atoms): from 7 s (8 k-points, bands at 2 k-points) to 38 s (54 k-points, bands at 63 k-points) on 4 vCPUs (Intel Xeon), summing to 67 s.", "r²SCAN single point with band energies (128 atoms, 1 k-point, bands at 2 k-points): 33 s on 16 vCPUs (Intel Xeon).", "The learned potential PET-MAD, relaxations of the shaken end members, with the choice of their supercell (128 atoms): 37 s on 4 vCPUs (Intel Xeon).", "HSE06 single point with band energies, 4 runs (16 atoms, bands at 2 k-points): from 19 s (36 k-points) to 41 s (8 k-points) on 16 vCPUs (Intel Xeon), summing to 1.8 min.", "icet and the learned potential PET-MAD, search for a special quasirandom structure, and its relaxation to start DFT from (128 atoms): 45 s on 4 vCPUs (Intel Xeon).", "r²SCAN+SOC single point with band energies, 2 runs (16 atoms, 8 k-points, bands at 2 k-points): 15 to 21 s each on 4 vCPUs (Intel Xeon).", "HSE06 single point with unfolded bands (128 atoms, 1 k-point, bands at 2 k-points): 27 min on 16 vCPUs (Intel Xeon).", "Together these used 8.7 vCPU-hours.", "Its runs, timed or not, include those on its pure end members."]}}